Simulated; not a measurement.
{"formula": "V3Rh4Zn", "space_group": "Pmma", "property": "magnetic ground state among collinear orders", "method": {"name": "r²SCAN", "program": "dft", "known_error": "On metals of V to Ni other than oxides and halides in our tests, it told rightly whether a magnet has a net moment or is an antiferromagnet in 82 of 96, made strong magnets' net moments 14% too large on average, and gave moments to 13 of 22 that have no magnetic order. Its competing phases and elements may have used any of our builds. Put on one zero, their energies agreed within 0.13 meV per atom in nine of ten, but about one magnetic run in fifty ended in another state."}, "notes": ["The moments are spins alone, and a site's is that within a sphere whose radius is about 0.4 of its atom's shortest bond.", "A label such as V2 counts that element's sites, in the structure's order.", "Plain r²SCAN's moments in the antiferromagnetic metals that we tested were about right where the measured ones are large, but 1 to 2 μB too high where those are about 2 μB or less. Plain r²SCAN also gives moments, small or large, to many metals that have no magnetic order."], "caution": "Some of these results are doubtful; see the notes after them.", "structure": {"cell": {"a": 8.676, "b": 5.562, "c": 4.474}, "sites": [["V", "2a", 0, 0, 0], ["V", "2e", 0.25, 0, 0.3816], ["V", "2f", 0.25, 0.5, 0.3745], ["Rh", "4h", 0, 0.2471, 0.5], ["Rh", "4k", 0.25, 0.252, 0.8856], ["Zn", "2b", 0, 0.5, 0]], "relaxed_in": "r²SCAN", "starting_structure": "a calculated one from the Alexandria database"}, "values": {"magnetic_order": "antiferromagnetic", "kind_of_order_is_decided_in_this_method": true, "net_moment_μB_per_formula_unit": 0.0, "site_moments_μB": {"V2": [1.33, -1.33], "V3": [0.87, -0.87], "Rh2": [0.07, -0.07, 0.02, -0.02]}, "list_of_orders": [{"order": "spins opposed in none of the V2–V3 pairs at 2.79 Å, none of the V2–V2 pairs at 4.45 Å, half of the V3–V3 pairs at 4.47 Å and all of the V2–V2 pairs at 4.47 Å", "energy_meV_per_magnetic_atom": -27}, {"order": "the ground state's order (spins opposed in half of the V2–V3 pairs at 2.79 Å, none of the V2–V2 pairs at 4.45 Å, half of the V3–V3 pairs at 4.47 Å and all of the V2–V2 pairs at 4.47 Å)", "energy_meV_per_magnetic_atom": -26}, {"order": "spins opposed in half of the V2–V3 pairs at 2.79 Å, none of the V2–V2 pairs at 4.45 Å, all of the V3–V3 pairs at 4.47 Å and all of the V2–V2 pairs at 4.47 Å", "energy_meV_per_magnetic_atom": -26}, {"order": "parallel spins (0.4 to 1.4 μB on V)", "energy_meV_per_magnetic_atom": 0}, {"order": "spins opposed in all of the V2–V3 pairs at 2.79 Å, all of the V2–V2 pairs at 4.45 Å, all of the V3–V3 pairs at 4.47 Å and all of the V2–V2 pairs at 4.47 Å (0.7 to 1.2 μB on V)", "energy_meV_per_magnetic_atom": 20}]}, "ground_state": {"method": "r²SCAN", "program": "dft", "energy_above_hull_meV_per_atom": 57}, "notes_on_the_results": {"notes": ["By their coarse meshes of k-points, the list's energies can be several meV off.", "Spins are opposed in half of the V2–V3 pairs at 2.78 Å.", "This is the lowest state found from 26 collinear starts. The list's distances and energies, per magnetic atom, are from rougher runs with fewer k-points, on the structure relaxed from parallel spins. With the two compared states relaxed and with the full k-points, this state lies 34 meV per magnetic atom below parallel spins. The order that is lowest in the list ends 2.1 meV per magnetic atom above this one. The list leaves out further states, from −18.4 up. The atoms that count as magnetic here are 2/3 of the V.", "In its magnetic order, a distortion shifts atoms by up to 0.02 Å, which is averaged out in the structure that is given."]}}